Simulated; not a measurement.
{"formula": "Nb3Al", "space_group": "Pm-3n", "property": "the elastic constants, and the bulk, shear and Young's moduli, in a hybrid", "method": {"name": "small strains in a hybrid, starting from the crystal as relaxed in PBE0", "program": "dft", "run_in": "PBE0", "as_run": ["The DFT code strained the relaxed crystal in PBE0. Its stresses are corrected for a coarse k-mesh by runs of r²SCAN. r²SCAN has next to no gap there, so a second coarse mesh checks that correction. With unscreened exchange a metal's shear constants may be further off."], "by_quantity": ["elastic constant C₁₁, elastic constant C₁₂, elastic constant C₁₃, elastic constant C₃₃, elastic constant C₄₄, elastic constant C₆₆: PBE0; from a calculation that gave no moduli"], "in_general": "The crystal is strained slightly along each independent direction, in the hybrid that relaxed it and its own magnetic order. Each cell's atoms are relaxed on a coarse k-mesh, and r²SCAN's change of stress on a fine one corrects for that, except in a magnetic or correlated insulator, or where a strain nearly closes r²SCAN's gap. The moduli are Hill's means at 0 K. The DFT code relaxes the crystal and each strained cell's atoms, and gives the stresses. Our own scripts combine them and fit the constants.", "caveats": ["Those differ slightly, which adds to the error of any difference between the runs, and can by itself fail a check."]}, "caution": "Some of these results are doubtful; see the notes after them.", "values": {"bulk_modulus_in_GPa": null, "shear_modulus_in_GPa": null, "Young's_modulus_in_GPa": null}, "structure": {"cell": {"a": 5.157}, "sites": [["Nb", "6c", 0.25, 0, 0.5], ["Al", "2a", 0, 0, 0]], "relaxed_in": "PBE0", "starting_structure": "a calculated one from the Materials Project"}, "notes_on_the_results": {"notes": ["The DFT code strained the relaxed crystal in PBE0. Its stresses are corrected for a coarse k-mesh by runs of r²SCAN. r²SCAN has next to no gap there, so a second coarse mesh checks that correction. With unscreened exchange a metal's shear constants may be further off.", "Elastic constants in GPa (atoms relaxed under strains of about 2%): C₁₁ = 284, C₁₂ = 122, C₄₄ = −10.4.", "The crystal is mechanically unstable, and has no moduli: the strain ε₆ lowers its energy.", "A strain moves atoms by up to 0.09 Å, so a constant may depend on the strain's size.", "With 128 k-points on the coarse mesh in place of 125, it isn't clearly stable either."], "on_the_method": {"caveats": ["The crystal is mechanically unstable, and has no moduli: the strain ε₆ lowers its energy.", "With 128 k-points on the coarse mesh in place of 125, it isn't clearly stable either."]}}, "run_times": {"this_calculation": ["r²SCAN relaxation in a fixed cell for the elastic constants, 3 runs (8 atoms, 13×13×13 k-mesh): from 4 s (1 step) to 89 s (7 steps) on 16 vCPUs, summing to 2.1 min.", "PBE0 relaxation in a fixed cell for the elastic constants, 2 runs (8 atoms, 5×5×5 k-mesh, 6 steps): 2.1 to 3.5 min each on 16 vCPUs.", "r²SCAN single point for the elastic constants, 4 runs (8 atoms): from 5 s (5×5×5 k-mesh) to 5 s (128 k-points) on 4 vCPUs (AMD EPYC), summing to 20 s.", "r²SCAN single point for the elastic constants, 2 runs (8 atoms, 13×13×13 k-mesh): 9 to 15 s each on 16 vCPUs.", "PBE0 single point for the elastic constants, 2 runs (8 atoms, 128 k-points): 30 to 55 s each on 16 vCPUs.", "Together these used 2.6 vCPU-hours."]}}